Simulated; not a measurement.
{"formula": "TlSrBr3", "space_group": "P2_1/m", "property": "Bader charges", "method": {"name": "r²SCAN+rVV10, with Bader's analysis of the density", "program": "our DFT code", "known_error": "In our tests on over 100 crystals, our DFT code's and VASP's mean charges of an element differed by 0.01 e in the median, and by about 0.3 e at most, in perchlorates, where our DFT code's match a calculation with all the electrons."}, "notes": ["Sites are numbered by element in the order of the structure's list, and are given only where an element's atoms differ by 0.05 e or more.", "A Bader charge is not an oxidation state: in a salt it's usually smaller, and in an alloy it also counts how the atoms share the space.", "Our own script averages the atoms' charges, and gives any maximum of the density on a bond between two like atoms of a non-metal or metalloid to those atoms.", "The values leave out spin–orbit coupling.", "The remaining notes are on the crystal's structure and ground state.", "Without spin–orbit coupling, the gap in r²SCAN+rVV10 of a halide of Tl or Pb is typically about 10% too narrow.", "With spin–orbit coupling a gap in r²SCAN+rVV10 is usually too narrow, so it needn't be nearer the real one than the gap without."], "caution": "The crystal's structure or ground state is in some doubt; see the notes after the results.", "structure": {"cell": {"a": 9.145, "b": 4.493, "c": 8.845, "beta": 93.61}, "sites": [["Tl", "2e", 0.2106, 0.25, 0.3822], ["Sr", "2e", 0.3326, 0.25, 0.8424], ["Br", "2e", 0.0324, 0.25, 0.6975], ["Br", "2e", 0.6069, 0.25, 0.3716], ["Br", "2e", 0.6697, 0.25, 0.9189]], "relaxed_in": "r²SCAN+rVV10", "starting_structure": "a calculated one from the Alexandria database"}, "values": {"mean_charges_e": {"Tl": 0.7, "Sr": 1.58, "Br": -0.76}, "charges_of_unlike_sites_e": {"Br1": -0.72, "Br2": -0.76, "Br3": -0.8}, "mean_basin_volumes_Å3": {"Tl": 32.1, "Sr": 19.7, "Br": 40.7}}, "ground_state": {"method": "r²SCAN+rVV10", "program": "our DFT code", "energy_above_hull_meV_per_atom": 64, "magnetic_order": "none"}, "notes_on_the_results": {"notes": ["The basins leave out 4% of the cell, where the density is under 0.001 electrons per bohr³.", "The remaining notes are on the crystal's structure and ground state.", "Another structure of this formula, one built by analogy with a form of TlCaBr₃, in space group Cmcm, lies 33 meV per atom below the crystal."]}, "run_times": {"this_property": ["Our DFT code, r²SCAN+rVV10 single point with Bader charges (10 atoms, 108 k-points): 7 s on 16 vCPUs (AMD EPYC)."]}}